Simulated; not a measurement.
{"formula": "LiYF4", "space_group": "I4_1/a", "property": "the elastic constants, and the bulk, shear and Young's moduli, in a hybrid", "method": {"name": "small strains in a hybrid, starting from the crystal as relaxed in B3LYP", "program": "dft", "run_in": "B3LYP", "as_run": ["The DFT code strained the relaxed crystal in B3LYP. Its stresses are corrected for a coarse k-mesh by runs of r²SCAN."], "in_general": "The crystal is strained slightly along each independent direction, in the hybrid that relaxed it and its own magnetic order. Each cell's atoms are relaxed on a coarse k-mesh, and r²SCAN's change of stress on a fine one corrects for that, except in a magnetic or correlated insulator, or where a strain nearly closes r²SCAN's gap. The moduli are Hill's means at 0 K. The DFT code relaxes the crystal and each strained cell's atoms, and gives the stresses. Our own scripts combine them and fit the constants."}, "notes": ["The DFT code strained the relaxed crystal in B3LYP. Its stresses are corrected for a coarse k-mesh by runs of r²SCAN."], "structure": {"origin_choice": 2, "cell": {"a": 5.201, "c": 10.817}, "sites": [["Li", "4a", 0, 0.25, 0.125], ["Y", "4b", 0, 0.25, 0.625], ["F", "16f", 0.1632, 0.0319, 0.7948]], "relaxed_in": "B3LYP", "starting_structure": "a measured one from the Crystallography Open Database"}, "values": {"bulk_modulus_in_GPa": 83, "shear_modulus_in_GPa": 36, "Young's_modulus_in_GPa": 94}, "notes_on_the_results": {"notes": ["Elastic constants in GPa (atoms relaxed under strains of about 1%, x along a and y in the plane of a and b): C₁₁ = 123, C₁₂ = 52.6, C₁₃ = 60.1, C₃₃ = 161, C₄₄ = 40.6, C₆₆ = 28.0, C₁₆ = 10.9.", "A polycrystal, by Hill's mean: bulk modulus 82.8 GPa, shear modulus 35.9 GPa, Young's modulus 94.0 GPa, Poisson's ratio 0.31.", "Held at the hybrid's lattice and not its own, and with its atoms relaxed, r²SCAN gives a bulk modulus of 77.8 GPa and a shear modulus of 33.7 GPa."]}, "run_times": {"this_calculation": ["r²SCAN relaxation in a fixed cell for the elastic constants (12 atoms, 128 k-points, 4 steps): 13 s on 4 vCPUs (AMD EPYC).", "r²SCAN relaxation in a fixed cell for the elastic constants, 4 runs (12 atoms, 128 k-points): from 11 s to 22 s (both of those: 6 steps) on 16 vCPUs (AMD EPYC), summing to 58 s.", "B3LYP relaxation in a fixed cell for the elastic constants, 4 runs (12 atoms, 3×3×3 k-mesh): from 34 s (2 steps) to 56 s (4 steps) on 16 vCPUs (AMD EPYC), summing to 3.1 min.", "r²SCAN single point for the elastic constants, 8 runs (12 atoms): from 2 s (3×3×3 k-mesh) to 9 s (128 k-points) on 4 vCPUs (AMD EPYC), summing to 37 s.", "Together these used 69 vCPU-minutes."]}}